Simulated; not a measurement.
{"formula": "Rb4Zn2SnGe", "space_group": "Amm2", "property": "effective masses", "method": {"name": "r²SCAN without spin–orbit coupling or phonons, as the bare bands' conductivity masses, averaged over each edge's carriers at 300 K", "program": "The DFT code and BoltzTraP2 26.3.1", "known_error": "In our tests against HSE06 with spin–orbit coupling, r²SCAN's mean masses were 8% off for the electrons of 12 semiconductors and 13% off for the holes of nine, which were mostly too light."}, "notes": ["A carrier's mass is the harmonic mean over directions.", "The distance to the next band is the least at one k-point, among the states within 0.1 eV of the edge.", "Coordinates of k are in the reciprocal axes of the conventional cell."], "structure": {"cell": {"a": 6.583, "b": 11.2, "c": 8.054}, "sites": [["Rb", "4d", 0, 0.1624, 0], ["Rb", "4e", 0.5, 0.1704, 0.3025], ["Zn", "4c", 0.2716, 0, 0.6698], ["Sn", "2a", 0, 0, 0.4363], ["Ge", "2b", 0.5, 0, 0.9002]], "relaxed_in": "r²SCAN", "starting_structure": "a calculated one from the Open Quantum Materials Database"}, "values": {"electron_mass_mₑ": 0.6, "electron_masses_by_direction_mₑ": {"along b": 0.5, "along a": 0.54, "along c": 0.9}, "electron_density_of_states_mass_mₑ": 0.59, "effective_density_of_conduction_states_at_300_K_per_cm3": 1.1e+19, "conduction_bottom_at": "Γ", "distance_to_the_next_conduction_band_eV": 0.3, "hole_mass_mₑ": 1.4, "hole_masses_by_direction_mₑ": {"along b": 1.0, "along a": 1.1, "along c": 3.4}, "hole_density_of_states_mass_mₑ": 1.7, "effective_density_of_valence_states_at_300_K_per_cm3": 5.6e+19, "valence_top_at": "zone-boundary point k = (0, 1, 0)", "distance_to_the_next_valence_band_eV": 0.58}, "ground_state": {"method": "r²SCAN", "program": "dft", "energy_above_hull_meV_per_atom": 0, "magnetic_order": "none"}, "notes_on_the_results": {"notes": ["The remaining notes are on the crystal's structure and ground state.", "At its size, the gap in r²SCAN is typically 20 to 40% too narrow, by our tests, and can be under half the real one."]}, "run_times": {"this_property": ["r²SCAN single point with band energies, 2 runs (8 atoms, 105 k-points): 36 s (bands at 39 k-points) and 43 s (bands at 34 k-points) on 4 vCPUs (Intel Xeon).", "r²SCAN single point with band energies, 4 runs (8 atoms, 105 k-points): from 11 s to 28 s (both of those: bands at 320 k-points) on 16 vCPUs, summing to 83 s.", "BoltzTraP2, band interpolation and Boltzmann transport (8 atoms, 4 bands, 525 irreducible k-points): 13 s on 4 vCPUs (AMD EPYC).", "Together these used 28 vCPU-minutes."]}}